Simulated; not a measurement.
{"formula": "VB", "space_group": "Pnma", "property": "plasma frequency and Fermi velocity", "method": {"name": "r²SCAN", "program": "The DFT code and BoltzTraP2 26.3.1", "known_error": "In our tests on 28 metals, its plasma frequencies missed the measured ones by 13% in the median and were mostly too high, most of all in the magnets Fe and FeSn, at 1.7 and 2.6 times the measured."}, "notes": ["BoltzTraP2 interpolated the bands from 1173 irreducible k-points. The sums over the Fermi surface are at 300 K, without spin–orbit coupling. The plasma frequency is Drude's, unscreened. All electrons are taken to have one mean free path λ, which isn't calculated. Correlations that make electrons heavier are left out."], "structure": {"cell": {"a": 5.647, "b": 2.967, "c": 4.294}, "sites": [["V", "4c", 0.1727, 0.25, 0.12], ["B", "4c", 0.0342, 0.25, 0.608]], "relaxed_in": "r²SCAN", "starting_structure": "a calculated one from the Alexandria database"}, "values": {"plasma_frequency_eV": 3.57, "rms_fermi_velocity_1e5_m_per_s": 4.32, "resistivity_times_mean_free_path_1e-16_ohm_m2": 17.4, "lowest_plasma_frequency_eV": 3.22, "highest_plasma_frequency_eV": 3.91, "resistivity_times_mean_free_path_along_best_axis_1e-16_ohm_m2": 15.5, "resistivity_times_mean_free_path_along_worst_axis_1e-16_ohm_m2": 21.3}, "ground_state": {"method": "r²SCAN", "program": "dft", "energy_above_hull_meV_per_atom": 9, "magnetic_order": "none"}, "notes_on_the_results": {"notes": ["The plasma frequency is 3.91 eV along c, 3.55 along a and 3.22 along b, with a root mean square of 3.57. On their own k-mesh, these sums have 0.24 states per eV and atom at the Fermi level.", "The resistivity times λ is 15.5 × 10⁻¹⁶ Ω m² along c, 16.3 along a and 21.3 along b, with a harmonic mean of 17.4.", "The remaining notes are on the crystal's structure and ground state.", "The crystal lies 9 meV per atom above another structure of this formula, a measured one (COD 2107291) in space group Cmcm."]}, "run_times": {"this_property": ["r²SCAN single point with band energies (8 atoms, 600 k-points, bands at 180 k-points): 12 s on 4 vCPUs (AMD EPYC).", "r²SCAN single point with band energies, 4 runs (8 atoms, 600 k-points): from 4 s (bands at 462 k-points) to 9 s (bands at 320 k-points) on 16 vCPUs (AMD EPYC), summing to 29 s.", "BoltzTraP2, band interpolation and Boltzmann transport, 3 runs (8 atoms, 7 bands): from 4 s (180 irreducible k-points) to 10 s (1,173 irreducible k-points) on 4 vCPUs (Intel Xeon), summing to 19 s.", "Together these used 9.8 vCPU-minutes."]}}